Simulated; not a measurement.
{"formula": "Sr5SnSe6", "space_group": "C2/m", "property": "Seebeck coefficient against doping and temperature", "of": {"carriers": "electrons"}, "method": {"name": "Boltzmann equation at a constant relaxation time, on r²SCAN's bands with spin–orbit coupling and without rVV10", "program": "The DFT code and BoltzTraP2 26.3.1", "known_error": "In our only tests with gaps over 1 eV in r²SCAN, on three oxides and TiCoSb, whose gaps reach 2.2 eV, it fell short of all 14 measured coefficients, typically by a third."}, "notes": ["BoltzTraP2 interpolated the bands from 436 k-points that symmetry leaves distinct, and misses further points near the edges by about 2 meV.", "Each mass is that of one parabolic band with as many electrons and the same conductivity or Seebeck coefficient.", "The values without an axis are for grains of all orientations side by side. In so low a symmetry the axes are the conductivity's principal ones, which are found anew at each doping and temperature.", "While one sign of carrier conducts, the coefficient depends on how the relaxation time changes with energy, and not on its length. The second set of values has scattering in proportion to the density of states, which in doped crystals missed measurements by more, nearly always falling short, and sometimes had the wrong sign.", "The highest power factor is sought among the dopings of 10¹⁷ to 10²¹ per cm³ that give the coefficient the carriers' own sign, and leave the Fermi level within 0.5 eV of the gap.", "Doping only moves the Fermi level in the static crystal's bands, which is crude at 10²¹ per cm³. Phonon drag and polarons are left out, and whether the crystal can be so doped or so heated isn't calculated.", "The remaining notes are on the crystal's structure and ground state.", "The gap in r²SCAN+rVV10 is typically 20 to 30% too narrow, by our tests."], "structure": {"cell": {"a": 7.608, "b": 13.177, "c": 7.607, "beta": 109.46}, "sites": [["Sr", "2a", 0, 0, 0], ["Sr", "4g", 0, 0.3343, 0], ["Sr", "4h", 0, 0.1669, 0.5], ["Sn", "2d", 0, 0.5, 0.5], ["Se", "4i", 0.2522, 0, 0.7477], ["Se", "8j", 0.2479, 0.3349, 0.7483]], "relaxed_in": "r²SCAN+rVV10", "starting_structure": "a calculated one from the Alexandria database"}, "values": {"net_doping_per_cm3": [1e+18, 1e+19, 1e+20, 1e+21], "seebeck_coefficient_microvolt_per_K": {"300 K": [-496, -300, -125, -27], "600 K": [-585, -388, -198, -52], "900 K": [-635, -438, -244, -77]}, "seebeck_coefficient_with_scattering_by_density_of_states_microvolt_per_K": {"300 K": [-447, -254, -91, -13], "600 K": [-538, -342, -157, -23], "900 K": [-588, -391, -199, -34]}, "seebeck_coefficient_by_axis_microvolt_per_K": {"best conducting": {"300 K": [-496, -300, -125, -29], "600 K": [-586, -389, -200, -60], "900 K": [-639, -441, -248, -87]}, "second": {"300 K": [-496, -300, -125, -27], "600 K": [-584, -386, -199, -46], "900 K": [-635, -437, -242, -68]}, "third": {"300 K": [-497, -301, -125, -27], "600 K": [-586, -389, -196, -51], "900 K": [-632, -434, -240, -75]}}, "conductivity_over_relaxation_time_1e18_per_ohm_m_s": {"300 K": [0.068, 0.68, 6.7, 61], "600 K": [0.066, 0.66, 6.6, 59], "900 K": [0.064, 0.64, 6.3, 55]}, "conductivity_over_relaxation_time_by_axis_1e18_per_ohm_m_s": {"best conducting": {"300 K": [0.068, 0.68, 6.7, 65], "600 K": [0.067, 0.67, 6.6, 62], "900 K": [0.065, 0.65, 6.5, 59]}, "second": {"300 K": [0.068, 0.68, 6.7, 62], "600 K": [0.066, 0.66, 6.6, 59], "900 K": [0.064, 0.64, 6.3, 53]}, "third": {"300 K": [0.067, 0.67, 6.7, 56], "600 K": [0.066, 0.66, 6.5, 55], "900 K": [0.063, 0.63, 6.2, 51]}}, "fermi_level_above_the_conduction_band_bottom_eV": {"300 K": [-0.08, -0.02, 0.07, 0.34], "600 K": [-0.22, -0.1, 0.04, 0.33], "900 K": [-0.38, -0.2, -0.01, 0.31]}, "conductivity_mass_in_electron_masses": {"300 K": [0.42, 0.42, 0.42, 0.46], "600 K": [0.42, 0.42, 0.43, 0.48], "900 K": [0.44, 0.44, 0.44, 0.52]}, "seebeck_mass_in_electron_masses": {"300 K": [1.0, 1.0, 1.0, 0.92], "600 K": [1.0, 1.0, 1.0, 0.89], "900 K": [1.0, 1.0, 1.0, 0.89]}, "highest_power_factor_over_relaxation_time_1e10_W_per_m_K2_s": {"300 K": 10, "600 K": 28, "900 K": 46}, "doping_at_that_power_factor_per_cm3": {"300 K": 9e+19, "600 K": 2e+20, "900 K": 3e+20}, "seebeck_coefficient_at_that_power_factor_microvolt_per_K": {"300 K": -132, "600 K": -140, "900 K": -154}, "gap_of_these_bands_eV": 2.33}, "ground_state": {"method": "r²SCAN+rVV10", "program": "dft", "energy_above_hull_meV_per_atom": 24, "magnetic_order": "none"}, "notes_on_the_results": {"notes": ["The bands have a gap of 2.33 eV, against a gap of 2.35 eV without spin–orbit coupling.", "Within 0.3 eV of their bottom, the conduction bands have minima at the zone-boundary point k = (0, 1, 0) (one valley) and at the zone-boundary point k = (0.5, 0.5, −0.5) (2 valleys). Here k is in the reciprocal axes of the conventional cell. Valleys with a barrier of under 15 meV between them count as one."]}, "run_times": {"this_property": ["r²SCAN single point, 2 runs (12 atoms): 10 s (3×3×3 k-mesh) and 20 s (5×5×5 k-mesh) on 4 vCPUs (AMD EPYC).", "r²SCAN single point with band energies, 2 runs (12 atoms, 3×3×3 k-mesh): 9 s (bands at 61 k-points) and 12 s (bands at 73 k-points) on 16 vCPUs (AMD EPYC).", "r²SCAN single point with band energies (12 atoms, 3×3×3 k-mesh, bands at 15 k-points): 14 s on 4 vCPUs (AMD EPYC).", "r²SCAN+SOC single point with band energies, 4 runs (12 atoms, 3×3×3 k-mesh): from 17 s (bands at 39 k-points) to 2.0 min (bands at 182 k-points) on 16 vCPUs, summing to 3.9 min.", "BoltzTraP2, band interpolation and Boltzmann transport (12 atoms, 10 bands, 436 irreducible k-points): 4 s on 4 vCPUs (AMD EPYC).", "BoltzTraP2, band interpolation and search for valleys (12 atoms, 10 bands, 436 irreducible k-points): 3 s on 4 vCPUs (AMD EPYC).", "Together these used 71 vCPU-minutes."]}}